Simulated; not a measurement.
{"formula": "Sc4BCl5", "space_group": "C2/m", "property": "relaxed structure and formation energy", "method": {"name": "r²SCAN", "program": "dft", "known_error": "On oxides and halides in our tests, it missed measured formation enthalpies by 0.07 eV per atom and volumes by 1% on average. Its competing phases and elements may have used any of our builds. Put on one zero, their energies agreed within 0.13 meV per atom in nine of ten, but about one magnetic run in fifty ended in another state."}, "notes": ["A learned potential took the relaxation's first steps, and DFT finished it. No distortion of lower symmetry was looked for, except any that an order of spins or orbitals brings, so the crystal may be unstable against one.", "The hull is built from a list of measured and predicted phases of these elements, in the same method. Most of those were relaxed by a learned potential and then loosely by DFT, which in a few left the potential's cell as it was.", "In our tests the cohesive energies of 22 transition metals missed by 0.4 eV per atom on average, and a compound carries its elements' errors in proportion.", "The states at the Fermi level are averaged over about 0.1 eV.", "A label such as Sc1 counts that element's sites, in the structure's order.", "The formation energy is relative to hcp Sc (ferromagnetic in r²SCAN, unlike the real metal; the moments lower that metal by about 40 meV per Sc atom), α-rhombohedral B and Cl₂ molecules.", "Our list of phases has no other structure of this formula, so none was compared."], "values": {"formation_energy_eV_per_atom": -1.902, "energy_above_hull_meV_per_atom": 0, "cohesive_energy_eV_per_atom": 4.78, "band_gap_eV": 0.0, "states_at_fermi_level_per_eV_per_atom": 0.39, "unenhanced_sommerfeld_coefficient_mJ_per_K2_per_mol_of_atoms": 0.91, "density_g_per_cm3": 2.97, "volume_Å3_per_atom": 20.59, "magnetic_order": "none", "dimensions_of_bonding": 3, "is_polar": false, "nearest_neighbours_Å": {"Sc–B": 2.28, "Sc–Cl": 2.55}, "neighbours": {"Sc1": "1 B at 2.28 Å, 5 Cl (2 at 2.55, 2 at 2.61 and 1 at 2.88 Å) and 4 Sc (2 at 3.27 and 2 at 3.31 Å) [ScBCl₅ octahedron, uneven bonds, angles 80 to 98°]", "Sc2": "2 B at 2.38 Å (97° apart), 4 Cl (1 at 2.61, 1 at 2.70 and 2 at 2.76 Å) and 5 Sc (1 at 3.14, 2 at 3.27 and 2 at 3.31 Å) [ScB₂Cl₄ octahedron, angles 81 to 97°]", "B": "6 Sc (2 at 2.28 and 4 at 2.38 Å)", "Cl1": "4 Sc at 2.76 Å", "Cl2": "4 Sc (2 at 2.61, 1 at 2.70 and 1 at 2.88 Å)", "Cl3": "3 Sc (2 at 2.55 and 1 at 2.61 Å)"}, "lowest_mixture_of_other_formulas": [{"formula": "Sc10B2Cl15", "space_group": "P-1", "share_of_atoms": 0.6, "formation_energy_eV_per_atom": -2.045, "structure_is_by_analogy": true}, {"formula": "Sc3BCl3", "space_group": "I4_132", "share_of_atoms": 0.389, "formation_energy_eV_per_atom": -1.729, "structure_is_from": "Alexandria"}, {"formula": "Sc", "share_of_atoms": 0.011}], "energy_above_that_mixture_meV_per_atom": -3}, "structure": {"cell": {"a": 16.13, "b": 3.567, "c": 7.353, "beta": 103.31}, "sites": [["Sc", "4i", 0.1451, 0, 0.079], ["Sc", "4i", 0.5001, 0, 0.2136], ["B", "2a", 0, 0, 0], ["Cl", "2c", 0, 0, 0.5], ["Cl", "4i", 0.3286, 0, 0.1603], ["Cl", "4i", 0.3342, 0, 0.6661]], "relaxed_in": "r²SCAN", "before_relaxation": {"source": "a calculated one from the Open Quantum Materials Database", "space_group": "C2/m", "cell": {"a": 16.291, "b": 3.57, "c": 7.393, "beta": 103.01}, "sites": [["Sc", "4i", 0.1437, 0, 0.0778], ["Sc", "4i", 0.4997, 0, 0.2128], ["B", "2a", 0, 0, 0], ["Cl", "2c", 0, 0, 0.5], ["Cl", "4i", 0.3291, 0, 0.1593], ["Cl", "4i", 0.336, 0, 0.6682]]}}, "notes_on_the_results": {"notes": ["Through its 5 Cl, Sc1 shares edges with 4 Sc, and corners with 5 Sc (Sc–Cl–Sc 77 to 176°). Through its 4 Cl, Sc2 shares an edge with 1 Sc, and corners with 9 Sc (Sc–Cl–Sc 77 to 180°). That count leaves out B.", "The relaxed crystal is itself among the listed phases, one from OQMD.", "No lower state came from starting with parallel or opposed spins."]}, "run_times": {"relaxation_and_ground_state": ["The learned potential PET-MAD, first guess at the structure, which DFT may not use (10 atoms): 14 s on 4 vCPUs (AMD EPYC).", "r²SCAN single point, 9 runs (10 atoms): from 8 s (96 k-points, light settings) to 42 s (96 k-points, spin-polarised, light settings) on 4 vCPUs (Intel Xeon), summing to 3.0 min.", "r²SCAN single point, 3 runs: from 9 s (10 atoms, 450 k-points) to 15 s (20 atoms, 60 k-points, spin-polarised, light settings) on 16 vCPUs (Intel Xeon), summing to 35 s.", "r²SCAN relaxation (10 atoms, 192 k-points, 5 steps): 13 s on 16 vCPUs (Intel Xeon).", "r²SCAN single point with band energies (10 atoms, 240 k-points, bands at 282 k-points): 14 s on 16 vCPUs (Intel Xeon).", "Together these used 30 vCPU-minutes."]}}